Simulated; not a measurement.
{"formula": "Ta2CN", "space_group": "P4/mmm", "property": "phonon-limited electrical resistivity", "method": {"name": "An attempt at harmonic phonons and their coupling to the electrons by linear response in PBEsol, with spin–orbit coupling", "program": "dft", "known_error": "In our tests on 16 heavy metals it gave 0.6 to 1.3 times the measured resistivities, and typically 0.85 times."}, "notes": ["The second relaxation has no spin–orbit coupling.", "It's in PBEsol since the DFT code's linear response in r²SCAN doesn't take spin–orbit coupling."], "structure": {"cell": {"a": 3.129, "c": 4.434}, "sites": [["Ta", "1a", 0, 0, 0], ["Ta", "1d", 0.5, 0.5, 0.5], ["C", "1b", 0, 0, 0.5], ["N", "1c", 0.5, 0.5, 0]], "relaxed_in": "r²SCAN", "starting_structure": "an ordered model of a disordered alloy, made by putting other elements into a structure from the Materials Project or the Crystallography Open Database and relaxing it with the learned potential PET-OMat"}, "values": {"resistivity_300K_microohm_cm": null}, "ground_state": {"method": "r²SCAN", "program": "dft", "energy_above_hull_meV_per_atom": 178, "magnetic_order": "none"}, "notes_on_the_results": {"notes": ["No value is given. In PBEsol it has an imaginary harmonic phonon, of 5.6i meV at q = (0.5, 0.25, 0.25) in the reciprocal axes of the cell that is given. The crystal may distort, or be held by its atoms' own motion, or the functional may be wrong. In that phonon, Ta has 64% of the atoms' mean square displacement and N 34%. That displacement is 100% in the plane of a and b. Of the mean square motion between Ta and its nearest neighbours (N and C), 10% is along the bonds and the rest across them. The run stops at the first phonon past about 2.5i meV, so any that it hadn't reached may be more strongly imaginary. For the linear response, the crystal was first relaxed again in PBEsol, where its volume is 1.4% smaller.", "The remaining notes are on the crystal's structure and ground state.", "Another structure of this formula, one from the Materials Project in space group I4_1/amd, lies 20 meV per atom below the crystal."]}, "run_times": {"this_property": ["PBEsol single point (4 atoms, 192 k-points): 3 s on 4 vCPUs (AMD EPYC).", "PBEsol relaxation, 2 runs (4 atoms, 5 steps): 3 s (864 k-points) and 15 s (4,840 k-points) on 4 vCPUs (AMD EPYC).", "PBEsol+SOC DFPT electron–phonon coupling with its ground state, Boltzmann resistivity and Eliashberg equations, stopped early after an imaginary phonon (4 atoms, 864 k-points, 32-point q-mesh): 7.8 min on 60 vCPUs (Intel Xeon).", "Together these used 7.8 vCPU-hours."]}}